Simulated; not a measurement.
{"formula": "Cs4Pu3O10", "space_group": "Amm2", "property": "relaxed structure and formation energy", "method": {"name": "r²SCAN", "program": "dft", "known_error": "On compounds of Pa to Cm in our tests, with or without rVV10, it missed over 50 measured formation enthalpies by 0.07 to 0.08 eV per atom and 147 volumes by 2.2% on average."}, "notes": ["The values with spin–orbit coupling rest on a further run, with no atom moved and the spins started along c. All the others leave it out. With Pa to Cm we haven't tested the coupling's effect on the formation energy against measurement, and it can differ much between functionals and between programs.", "The hull is built from a list of measured and predicted phases of these elements, in the same method. Most of those were relaxed by a learned potential and then loosely by DFT, which in a few left the potential's cell as it was.", "In our tests the cohesive energies of Th to Cm missed by up to 1 eV per atom.", "The density takes Pu's mass number as 244.", "A label such as Cs1 counts that element's sites, in the structure's order.", "The formation energy is relative to bcc Cs, distorted δ-Pu (not its usual form, antiferromagnetic in r²SCAN, unlike the real metal) and O₂ molecules.", "Our list of phases has no other structure of this formula, so none was compared.", "A partly filled 5f shell has several states in r²SCAN, and a calculation can end in one that is up to 0.1 eV per atom above the lowest, with another gap and another ranking of the magnetic orders. An order of the 5f electrons can distort a crystal far more here than it really does: in our tests it strained a cubic one by 3.5%.", "The moments on plutonium are the spins alone, without the orbital moment, which opposes the spin and is usually as large or larger. The real moments on plutonium, and their order, may be quite different, or they may vanish.", "Plutonium has no stable isotope, so this crystal is radioactive.", "Its band edges weren't searched for again with spin–orbit coupling, so its gap with that may be too wide. Its two gaps alone don't show whether spin–orbit coupling has inverted the bands.", "With spin–orbit coupling a gap in r²SCAN is usually too narrow, unless the bands are inverted, so it needn't be nearer the real one than the gap without.", "r²SCAN can choose the wrong magnetic order, or give one to a crystal that really has none."], "caution": "Some of these results are doubtful; see the notes after them.", "values": {"formation_energy_eV_per_atom": -2.581, "energy_above_hull_meV_per_atom": 72, "cohesive_energy_eV_per_atom": 4.98, "band_gap_eV": 0.34, "gap_is_direct": true, "least_direct_gap_eV": 0.34, "density_g_per_cm3": 7.52, "volume_Å3_per_atom": 18.5, "magnetic_order": "ferromagnetic", "kind_of_order_is_decided_in_this_method": false, "net_moment_μB_per_formula_unit": 8.0, "formation_energy_with_spin_orbit_eV_per_atom": -2.641, "band_gap_with_spin_orbit_eV": 0.13, "dimensions_of_bonding": 3, "is_polar": true, "nearest_neighbours_Å": {"Pu–O": 1.86, "Cs–O": 3.07}, "neighbours": {"Cs1, Cs4, Cs5 and Cs8": "9 O at 3.07 to 3.35 Å", "Cs2, Cs3, Cs6 and Cs7": "12 O at 3.11 to 3.17 Å [CsO₁₂ cuboctahedron]", "Pu1 and Pu3": "6 O (2 at 1.86 to 1.93 and 4 at 2.32 to 2.33 Å, the nearest two 180° apart) [PuO₆ octahedron, uneven bonds]", "Pu2": "6 O (4 at 2.07, 1 at 2.47 and 1 at 2.51 Å) [PuO₆ octahedron, uneven bonds]", "Pu4": "6 O (1 at 2.01, 4 at 2.07 and 1 at 2.40 Å) [PuO₆ octahedron, uneven bonds]", "Pu5": "6 O (1 at 2.04, 4 at 2.32 and 1 at 2.43 Å) [PuO₆ octahedron, uneven bonds]", "Pu6": "6 O (1 at 1.92, 1 at 2.02 and 4 at 2.06 Å) [PuO₆ octahedron]", "O1, O4, O5 and O8": "1 Pu at 1.86 to 2.01 Å and 5 Cs at 3.07 to 3.35 Å", "O2, O3, O6, O7, O9, O10 and O11": "2 Pu (1 at 1.91 to 2.07 and 1 at 2.32 to 2.51 Å) (178 to 180° apart) and 4 Cs at 3.11 to 3.21 Å"}, "shortest_distances_of_other_pairs_Å": {"Cs–Pu": 3.78}, "lowest_mixture_of_other_formulas": [{"formula": "Cs2PuO4", "space_group": "I4/mmm", "share_of_atoms": 0.824, "formation_energy_eV_per_atom": -2.454, "structure_is_from": "the Materials Project"}, {"formula": "PuO2", "space_group": "Fm-3m", "share_of_atoms": 0.176, "formation_energy_eV_per_atom": -3.581, "structure_is_from": "the Materials Project"}], "energy_above_that_mixture_meV_per_atom": 72}, "structure": {"cell": {"a": 6.201, "b": 6.208, "c": 32.685}, "sites": [["Cs", "2a", 0, 0, 0], ["Cs", "2a", 0, 0, 0.1367], ["Cs", "2a", 0, 0, 0.2741], ["Cs", "2a", 0, 0, 0.4123], ["Cs", "2b", 0.5, 0, 0.4995], ["Cs", "2b", 0.5, 0, 0.6366], ["Cs", "2b", 0.5, 0, 0.7742], ["Cs", "2b", 0.5, 0, 0.9136], ["Pu", "2a", 0, 0, 0.5707], ["Pu", "2a", 0, 0, 0.7054], ["Pu", "2a", 0, 0, 0.8405], ["Pu", "2b", 0.5, 0, 0.069], ["Pu", "2b", 0.5, 0, 0.2049], ["Pu", "2b", 0.5, 0, 0.3411], ["O", "2a", 0, 0, 0.5134], ["O", "2a", 0, 0, 0.6297], ["O", "2a", 0, 0, 0.7823], ["O", "2a", 0, 0, 0.8975], ["O", "2b", 0.5, 0, 0.0076], ["O", "2b", 0.5, 0, 0.1425], ["O", "2b", 0.5, 0, 0.2793], ["O", "2b", 0.5, 0, 0.3998], ["O", "8f", 0.2355, 0.2359, 0.7063], ["O", "8f", 0.2653, 0.2342, 0.3423], ["O", "8f", 0.265, 0.236, 0.0691]], "relaxed_in": "r²SCAN", "before_relaxation": {"source": "a guess, made by putting other elements into a known structure and scaling its cell", "space_group": "I4/mmm", "cell": {"a": 4.511, "c": 33.448}, "sites": [["Cs", "4e", 0, 0, 0.2926], ["Cs", "4e", 0, 0, 0.4322], ["Pu", "2a", 0, 0, 0], ["Pu", "4e", 0, 0, 0.1348], ["O", "4c", 0, 0.5, 0], ["O", "4e", 0, 0, 0.0661], ["O", "4e", 0, 0, 0.1955], ["O", "8g", 0, 0.5, 0.1345]]}}, "notes_on_the_results": {"notes": ["DFT reaches this structure both by itself and after a learned potential has taken the relaxation's first steps. No distortion of lower symmetry was looked for, except any that an order of spins or orbitals brings, so the crystal may be unstable against one.", "The crystal's relaxation began in space group I4/mmm with 17 atoms in the primitive cell, and didn't keep that symmetry.", "Through their 6 O, Pu1, Pu3, Pu4 and Pu6 each share corners with 5 Pu (Pu–O–Pu 178 to 180°). Through their 6 O, Pu2 and Pu5 each share corners with 6 Pu (Pu–O–Pu 178 to 180°). That count leaves out Cs.", "The magnetic order is undecided, since an order that lay near or below parallel spins in rougher runs has no final run on this structure.", "The band gap is direct, at the zone-boundary point k = (0, 0.5, 0.5). Both edges of the gap belong to the majority spin. r²SCAN puts the filled 5f levels of plutonium too high and the empty ones too low, so the real gap may be much wider than r²SCAN's, as it was by 1.5 to 2 eV in our tests of three dioxides. Here k is in the reciprocal axes of the conventional cell."]}, "run_times": {"relaxation_and_ground_state": ["The learned potential PET-OMat, first guess at the structure, which DFT may not use (17 atoms): 10 s on 4 vCPUs (AMD EPYC).", "r²SCAN single point, 6 runs (17 atoms, spin-polarised): from 55 s (25 k-points) to 1.9 min (81 k-points, light settings) on 4 vCPUs (Intel Xeon), summing to 8.2 min.", "r²SCAN single point, 32 runs (spin-polarised): from 13 s (17 atoms, 200 k-points, light settings) to 20 min (34 atoms, 64 k-points, light settings) on 16 vCPUs, summing to 2.3 h.", "r²SCAN relaxation, 10 runs (spin-polarised): from 2.3 min (17 atoms, 49 k-points, 8 steps) to 93 min (34 atoms, 60 k-points, 31 steps) on 16 vCPUs (Intel Xeon), summing to 3.5 h.", "r²SCAN single point with band energies, 4 runs (34 atoms, spin-polarised): from 2.0 min (60 k-points, bands at 22 k-points) to 7.9 min (60 k-points, bands at 62 k-points) on 16 vCPUs, summing to 19 min.", "r²SCAN+SOC single point with band energies (34 atoms, 20 k-points, bands at 14 k-points): 8.9 min on 16 vCPUs (AMD EPYC).", "Together these used 101 vCPU-hours."]}}